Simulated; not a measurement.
{"formula": "Rb2CO3", "space_group": "P2_1/c", "property": "formation and cohesive energy", "units": {"formation energy": "eV per atom", "cohesive energy": "eV per atom"}, "notes": ["The measured volume is a single paper's, mostly at room temperature, and other papers' can differ from it by 1 or 2%.", "These energies are for 0 K, without zero-point motion, and without spin–orbit coupling unless their method names it.", "The starting structure is a measured one from the Crystallography Open Database, with 24 atoms in the primitive cell.", "A method without structure_from relaxed the crystal itself. Its time sums all of its runs on this crystal, with any search of magnetic orders. A method with structure_from starts from that ground state, whose runs its time leaves out, and so does one with relaxed_again_from, which then relaxes the crystal by its own method. Runs on elements and free atoms, which many crystals share, are mostly left out too. Machines differ, so like runs' times can differ severalfold. K-points are counted before symmetry."], "calculated": {"learned potentials": [{"method": "MACE-MPA-0 (a learned potential that was trained on PBE), at its own relaxed structure and not DFT's", "program": "UPET 0.3.1; MACE 0.3.16; ASE 3.30", "values": {"formation energy": -1.698}, "vCPU_hours": 0.76, "longest_run": "The learned potentials MACE-MPA-0, PET-MAD, PET-OMat and PET-OMATPES, relaxation in each (32 atoms): 72 s on 4 vCPUs (Intel Xeon)", "time_is_shared_with": ["PET-MAD", "PET-OMATPES", "PET-OMat"]}, {"method": "PET-MAD (a learned potential that was trained on r²SCAN), at its own relaxed structure and not DFT's", "program": "UPET 0.3.1; MACE 0.3.16; ASE 3.30", "values": {"formation energy": -1.892}, "vCPU_hours": 0.76, "longest_run": "The learned potentials MACE-MPA-0, PET-MAD, PET-OMat and PET-OMATPES, relaxation in each (32 atoms): 72 s on 4 vCPUs (Intel Xeon)", "time_is_shared_with": ["PET-OMATPES", "PET-OMat", "MACE-MPA-0"]}, {"method": "PET-OMat (a learned potential that was trained on PBE), at its own relaxed structure and not DFT's", "program": "UPET 0.3.1; MACE 0.3.16; ASE 3.30", "values": {"formation energy": -1.743}, "vCPU_hours": 0.76, "longest_run": "The learned potentials MACE-MPA-0, PET-MAD, PET-OMat and PET-OMATPES, relaxation in each (32 atoms): 72 s on 4 vCPUs (Intel Xeon)", "time_is_shared_with": ["PET-MAD", "PET-OMATPES", "MACE-MPA-0"]}, {"method": "PET-OMATPES (a learned potential that was trained on r²SCAN), at its own relaxed structure and not DFT's", "program": "UPET 0.3.1; MACE 0.3.16; ASE 3.30", "values": {"formation energy": -1.892}, "vCPU_hours": 0.76, "longest_run": "The learned potentials MACE-MPA-0, PET-MAD, PET-OMat and PET-OMATPES, relaxation in each (32 atoms): 72 s on 4 vCPUs (Intel Xeon)", "time_is_shared_with": ["PET-MAD", "PET-OMat", "MACE-MPA-0"]}], "the local density approximation": [{"method": "LDA", "program": "our DFT code", "notes": ["Its PAW files were made for PBE, and in tests two programs' LDA formation energies typically differed by 0.01 eV per atom, and by 0.02 in oxides."], "values": {"formation energy": -2.007}, "volume_above_measured_percent": -9.4, "vCPU_hours": 0.21, "longest_run": "Our DFT code, LDA single point with band energies (24 atoms, 24 k-points, bands at 21 k-points): 19 s on 4 vCPUs (Intel Xeon)"}], "GGAs": [{"method": "BLYP", "program": "our DFT code", "caution": "Some of these results are doubtful; see the notes after them.", "values": {"formation energy": -1.773}, "volume_above_measured_percent": 12.7, "vCPU_hours": 0.39, "longest_run": "Our DFT code, BLYP single point (24 atoms, 24 k-points, spin-polarised): 40 s on 4 vCPUs (Intel Xeon)", "notes_on_the_results": {"notes": ["Its relaxation moved far from the starting structure, so its bonding may differ from the real crystal's."]}}, {"method": "PBE", "program": "VASP 6.6.1", "values": {"formation energy": -1.742}, "volume_above_measured_percent": 8.0}, {"method": "PBE", "program": "our DFT code", "values": {"formation energy": -1.743}, "volume_above_measured_percent": 7.8, "vCPU_hours": 0.16, "longest_run": "Our DFT code, PBE single point (24 atoms, 80 k-points): 24 s on 4 vCPUs (Intel Xeon)"}, {"method": "PBEsol", "program": "our DFT code", "values": {"formation energy": -1.805}, "volume_above_measured_percent": 0.1, "vCPU_hours": 0.24, "longest_run": "Our DFT code, PBEsol single point (24 atoms, 90 k-points): 20 s on 4 vCPUs (Intel Xeon)"}, {"method": "PBEsol", "program": "VASP 6.6.1", "values": {"formation energy": -1.806}, "volume_above_measured_percent": 0.1}, {"method": "revPBE", "program": "our DFT code", "caution": "Some of these results are doubtful; see the notes after them.", "values": {"formation energy": -1.64}, "volume_above_measured_percent": 16.3, "vCPU_hours": 0.28, "longest_run": "Our DFT code, revPBE relaxation (24 atoms, 20 k-points, 7 steps): 28 s on 4 vCPUs (Intel Xeon)", "notes_on_the_results": {"notes": ["Its relaxation moved far from the starting structure, so its bonding may differ from the real crystal's."]}}, {"method": "RPBE", "program": "our DFT code", "caution": "Some of these results are doubtful; see the notes after them.", "values": {"formation energy": -1.638}, "volume_above_measured_percent": 18.0, "vCPU_hours": 0.2, "longest_run": "Our DFT code, RPBE single point (24 atoms, 72 k-points): 22 s on 4 vCPUs (Intel Xeon)", "notes_on_the_results": {"notes": ["Its relaxation moved far from the starting structure, so its bonding may differ from the real crystal's."]}}], "GGAs with dispersion forces": [{"method": "BEEF-vdW", "program": "VASP 6.6.1", "values": {"formation energy": -1.783}, "volume_above_measured_percent": 7.9}, {"method": "optB86b-vdW", "program": "VASP 6.6.1", "values": {"formation energy": -1.883}, "volume_above_measured_percent": -2.4}, {"method": "optB88-vdW", "program": "VASP 6.6.1", "values": {"formation energy": -1.925}, "volume_above_measured_percent": -2.1}, {"method": "PBE+D3", "program": "our DFT code", "values": {"formation energy": -1.818}, "volume_above_measured_percent": 1.0, "vCPU_hours": 0.2, "longest_run": "Our DFT code, PBE+D3 single point (24 atoms, 90 k-points): 22 s on 4 vCPUs (Intel Xeon)"}, {"method": "rev-vdW-DF2", "program": "VASP 6.6.1", "values": {"formation energy": -1.859}, "volume_above_measured_percent": -1.6}, {"method": "revPBE+D3", "program": "our DFT code", "values": {"formation energy": -1.773}, "volume_above_measured_percent": 4.1, "vCPU_hours": 0.39, "longest_run": "Our DFT code, revPBE+D3 single point (24 atoms, 24 k-points, spin-polarised): 39 s on 4 vCPUs (Intel Xeon)"}, {"method": "rVV10", "program": "VASP 6.6.1", "values": {"formation energy": -1.866}, "volume_above_measured_percent": -1.6}, {"method": "vdW-DF-cx", "program": "VASP 6.6.1", "values": {"formation energy": -1.842}, "volume_above_measured_percent": -1.0}, {"method": "vdW-DF2", "program": "VASP 6.6.1", "values": {"formation energy": -1.908}, "volume_above_measured_percent": 3.8}, {"method": "vdW-DF3-opt2", "program": "VASP 6.6.1", "values": {"formation energy": -1.886}, "volume_above_measured_percent": -3.2}, {"method": "BEEF-vdW, with its ensemble's spread", "program": "VASP 6.6.1", "relaxed_again_from": "r²SCAN", "uncertainty_of_the_calculation": {"formation energy": 0.15}, "values": {"formation energy": -1.783}}], "meta-GGAs": [{"method": "LAK", "program": "VASP 6.6.1", "values": {"formation energy": -1.92}, "volume_above_measured_percent": -2.8}, {"method": "MS2", "program": "VASP 6.6.1", "values": {"formation energy": -1.764}, "volume_above_measured_percent": 1.0}, {"method": "revTPSS", "program": "VASP 6.6.1", "notes": ["In our tests this functional took one or more elements, which it isn't run on, to energies that seem too low by over 0.1 eV per atom. A compound could do the same."], "values": {"formation energy": -1.733}, "volume_above_measured_percent": 5.4}, {"method": "r²SCAN", "program": "our DFT code", "values": {"formation energy": -1.885, "cohesive energy": 4.82}, "volume_above_measured_percent": 0.0, "vCPU_hours": 0.34, "longest_run": "Our DFT code, r²SCAN single point (24 atoms, 90 k-points): 21 s on 16 vCPUs (Intel Xeon)"}, {"method": "r²SCAN", "program": "VASP 6.6.1", "values": {"formation energy": -1.884, "cohesive energy": 4.81}, "volume_above_measured_percent": 0.2}, {"method": "r²SCAN", "program": "ABINIT 10.8.3", "notes": ["With this program's PAW files, the formation energies of some oxides, nitrides and fluorides lay 0.04 to 0.07 eV per atom from another program's in tests."], "values": {"formation energy": -1.877}, "volume_above_measured_percent": 0.4}, {"method": "r²SCAN+D3", "program": "our DFT code", "values": {"formation energy": -1.923}, "volume_above_measured_percent": -3.0, "vCPU_hours": 0.33, "longest_run": "Our DFT code, r²SCAN+D3 single point (24 atoms, 24 k-points, spin-polarised): 42 s on 4 vCPUs (Intel Xeon)"}, {"method": "r²SCAN+D4", "program": "our DFT code", "values": {"formation energy": -1.901}, "volume_above_measured_percent": -1.8, "vCPU_hours": 0.44, "longest_run": "Our DFT code, r²SCAN+D4 single point (24 atoms, 24 k-points, spin-polarised): 42 s on 4 vCPUs (Intel Xeon)"}, {"method": "r²SCAN+rVV10", "program": "our DFT code", "values": {"formation energy": -1.932, "cohesive energy": 4.92}, "volume_above_measured_percent": -4.2, "vCPU_hours": 0.43, "longest_run": "Our DFT code, r²SCAN+rVV10 single point (24 atoms, 24 k-points, spin-polarised): 29 s on 16 vCPUs (Intel Xeon)"}], "hybrid functionals": [{"method": "B3LYP", "program": "our DFT code", "values": {"formation energy": -1.853}, "volume_above_measured_percent": 8.1, "vCPU_hours": 0.8, "longest_run": "Our DFT code, B3LYP relaxation (24 atoms, 8 k-points, 7 steps): 48 s on 16 vCPUs (Intel Xeon)"}, {"method": "HSE06", "program": "our DFT code", "values": {"formation energy": -1.787}, "volume_above_measured_percent": 4.6, "vCPU_hours": 0.61, "longest_run": "Our DFT code, HSE06 relaxation (24 atoms, 8 k-points, 7 steps): 47 s on 16 vCPUs (Intel Xeon)"}, {"method": "HSE06", "program": "VASP 6.6.1", "values": {"formation energy": -1.787}, "volume_above_measured_percent": 4.3}, {"method": "HSE06+D3", "program": "our DFT code", "values": {"formation energy": -1.896}, "volume_above_measured_percent": -4.2, "vCPU_hours": 0.79, "longest_run": "Our DFT code, HSE06 single point with band energies (24 atoms, 20 k-points, bands at 1 k-point): 37 s on 16 vCPUs (Intel Xeon)"}, {"method": "HSEsol", "program": "our DFT code", "values": {"formation energy": -1.845}, "volume_above_measured_percent": -1.0, "vCPU_hours": 2.0, "longest_run": "Our DFT code, HSEsol relaxation (24 atoms, 8 k-points, 11 steps): 4.8 min on 16 vCPUs (AMD EPYC)"}, {"method": "PBE0", "program": "our DFT code", "values": {"formation energy": -1.798}, "volume_above_measured_percent": 4.3, "vCPU_hours": 0.66, "longest_run": "Our DFT code, PBE0 relaxation (24 atoms, 8 k-points, 7 steps): 44 s on 16 vCPUs (AMD EPYC)"}, {"method": "r²SCAN0", "program": "our DFT code", "values": {"formation energy": -1.894}, "volume_above_measured_percent": -1.0, "vCPU_hours": 0.77, "longest_run": "Our DFT code, r²SCAN0 relaxation (24 atoms, 8 k-points, 5 steps): 64 s on 16 vCPUs (Intel Xeon)"}, {"method": "r²SCANh", "program": "our DFT code", "values": {"formation energy": -1.888}, "volume_above_measured_percent": -0.4, "vCPU_hours": 0.78, "longest_run": "Our DFT code, r²SCANh relaxation (24 atoms, 8 k-points, 5 steps): 57 s on 16 vCPUs (Intel Xeon)"}], "the RPA": [{"method": "RPA", "program": "VASP 6.6.1", "structure_from": "r²SCAN", "uncertainty_of_the_calculation": {"formation energy": 0.03}, "notes": ["The RPA's orbitals, r²SCAN's and not PBEsol's, were chosen here partly because they matched measured energies and volumes slightly better, in tests that may have included this crystal."], "values": {"formation energy": -1.9}}], "quantum Monte Carlo and coupled clusters": [{"method": "diffusion Monte Carlo", "program": "QMCPACK 4.4.0; Quantum ESPRESSO 7.5", "structure_from": "r²SCAN", "uncertainty_of_the_calculation": {"cohesive energy": 0.08}, "values": {"cohesive energy": 4.82}}]}, "without_a_value": [{"methods": ["AM05 in VASP"], "why": "It ran, and gave no value of this that we count. Its report says: Elemental C couldn't be calculated in AM05, so there is no formation energy."}, {"methods": ["SCAN in VASP"], "why": "Our set-up doesn't run it."}, {"methods": ["r²SCAN-L in VASP"], "why": "Our set-up doesn't run it."}, {"methods": ["OFR2 in VASP"], "why": "Our set-up doesn't run it."}, {"methods": ["AFQMC on cohesion, on r²SCAN in our DFT code"], "why": "Our set-up doesn't run it: Its cell has over 96 electrons to be walked, which is too many for the memory that a run is given here, in the larger basis that a cohesive energy needs."}]}